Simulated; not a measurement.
{"formula": "La2Ir7", "space_group": "R-3m", "property": "Mössbauer parameters", "of": {"nucleus": "193Ir"}, "method": {"name": "r²SCAN", "program": "dft", "known_error": "These runs use's own PAW data, which differ from the ground state's."}, "notes": ["Spin–orbit coupling is left out, which can move the gradients at and beside Ir. In our tests it moved some heavy elements' by next to nothing, and Bi's in Bi₂Se₃ by over half.", "Where the asymmetry is near 1, the signs and Vzz's axis say little."], "structure": {"cell": {"a": 5.37, "c": 39.526}, "sites": [["La", "6c", 0, 0, 0.3526], ["La", "6c", 0, 0, 0.4497], ["Ir", "3a", 0, 0, 0], ["Ir", "6c", 0, 0, 0.112], ["Ir", "6c", 0, 0, 0.2221], ["Ir", "9d", 0.5, 0, 0.5], ["Ir", "18h", 0.1654, 0.8346, 0.9418]], "relaxed_in": "r²SCAN", "starting_structure": "a calculated one from the Materials Project"}, "values": {"sites": {"Ir1": {"isomer_shift_mm_per_s": 1.0, "quadrupole_splitting_mm_per_s": -3.12, "Vzz_1e21_V_per_m2": -20.2, "asymmetry": 0, "Vzz_axis": "along c"}, "Ir2": {"isomer_shift_mm_per_s": 0.55, "quadrupole_splitting_mm_per_s": -2.37, "Vzz_1e21_V_per_m2": -15.4, "asymmetry": 0, "Vzz_axis": "along c"}, "Ir3": {"isomer_shift_mm_per_s": 0.63, "quadrupole_splitting_mm_per_s": -3.3, "Vzz_1e21_V_per_m2": -21.4, "asymmetry": 0, "Vzz_axis": "along c"}, "Ir4": {"isomer_shift_mm_per_s": 0.95, "quadrupole_splitting_mm_per_s": -2.7, "Vzz_1e21_V_per_m2": -15.6, "asymmetry": 0.88, "Vzz_axis": "at 49° to its shortest bond (to Ir)"}, "Ir5": {"isomer_shift_mm_per_s": 1.11, "quadrupole_splitting_mm_per_s": -2.82, "Vzz_1e21_V_per_m2": -17.9, "asymmetry": 0.38, "Vzz_axis": "at 36° to its shortest bond (to Ir)"}}, "mean_isomer_shift_mm_per_s": 0.92}, "ground_state": {"method": "r²SCAN", "program": "dft", "energy_above_hull_meV_per_atom": 20, "magnetic_order": "none"}, "notes_on_the_results": {"notes": ["The parameters are for atoms at rest. Velocities are for the γ ray of 73 keV. The splitting has the sign of eQVzz, for the ground level's tabulated quadrupole moment Q of +751 mb (Stone, IAEA, INDC(NDS)-0833, 2021). A site's number counts its element's sites in the structure's order.", "By Löwdin's projections in the DFT code, Ir1's d orbitals hold 7.96 electrons, and dxy + dx²−y² − (dxz + dyz)/2 − dz² is +0.26, with z along the axis of Vzz; Ir3's d orbitals hold 7.95 electrons, and dxy + dx²−y² − (dxz + dyz)/2 − dz² is +0.31, with z along the axis of Vzz; Ir5's d orbitals hold 7.91 electrons, and dxy + dx²−y² − (dxz + dyz)/2 − dz² is +0.23, with z along the axis of Vzz. These counts move charge from anions to cations, so they compare only between sites with like neighbours, and to about 0.03 electron. A positive imbalance makes Vzz more positive, but uneven p orbitals, which aren't counted, often outweigh it.", "The isomer shift is against Ir metal, from the density at the nucleus by a straight line that is fitted to the measured shifts of 7 sites. So few sites make the known error itself unsure, and five of them are complex ions, which we calculated in salts of our own choice."]}, "run_times": {"this_property": ["r²SCAN single point with electric field gradients (18 atoms, 722 k-points): 3.0 min on 4 vCPUs (Intel Xeon).", "r²SCAN single point with electric field gradients on a coarser k-mesh as a check (18 atoms, 338 k-points): 2.2 min on 4 vCPUs (Intel Xeon).", "r²SCAN single point (18 atoms, 338 k-points): 19 s on 16 vCPUs (AMD EPYC).", "Together these used 26 vCPU-minutes."]}}